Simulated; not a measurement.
{"film": "amorphous In–Zn oxide (In:Zn = 1:1)", "defect": "one added H", "method": "Plane-wave PAW DFT in VASP 6.6.1, with the potentials In_d, Ga_d_GW, Zn, O and H, at 450 eV, in a periodic amorphous cell of about 72 metal atoms, made self-consistent at the one k-point (¼, ¼, ¼). Each run begins with a rough one in PBEsol, which in a charged cell gives a BRMIX warning, as it starts from neutral atoms. Every run is a single point at a structure that r²SCAN relaxed in our DFT code, in a cell that a learned potential had quenched. A defect's structure is a minimum from a search about one site. It needn't be the lowest there, nor its charge the stable one. The cell has one defect for about 100 O, and a uniform background cancels any charge. Its O are matched to the perfect film's by the least movement, which also names any vacant site, and a distance from the defect is from the nearest of that site and its H. r²SCAN and LAK are meta-GGAs, and HSE06 is a screened hybrid. A hyperfine coupling, as ESR or ENDOR sees it, is between the cell's one unpaired electron and a nucleus, with the atoms at rest, scalar relativity and no spin–orbit coupling. It has an isotropic (Fermi contact) part and a dipolar one, and its principal values include both. The core's polarisation is included for O, and left out for the metals. The nuclear g-factors are 5.586 for ¹H, −0.758 for ¹⁷O, 1.231 for ¹¹⁵In, 1.344 for ⁶⁹Ga and 0.350 for ⁶⁷Zn, from PySCF's table. An atom's spin is that within its own sphere, so the atoms' spins add up to less than one, and H's small sphere holds only about 37% of a neutral H atom's. The spread is the share of the atoms over which the spin lies, by the participation ratio of their spins' sizes. The pattern's standard deviation is that in field of all the ESR lines together, resolved splittings included, from the couplings of all the cell's In, Ga and H, taken as those isotopes, over all directions, at a g of 2 and in a much greater field. It isn't one line's width, and where one nucleus gives most of it, ESR may see separate lines. In, Ga and Zn count as bonded to O within 2.65, 2.35 and 2.5 Å, and to H within 2.45, 2.2 and 2.25, and H to O within 1.3.", "film's_making": "The film is modelled by 7 cubic, periodic and stoichiometric cells of 162 atoms, with no surface and no hydrogen of their own. A learned potential cooled each from a melt, at 10 K/ps from 1,900 to 700 K, at no pressure. 5 more of this film's cells were dropped for beginning to crystallise. r²SCAN relaxed the cells to zero pressure, though a cube keeps a shear stress of about 1 GPa, and aged them: it put a vacancy (neutral, and +2) or a proton at each O, or a hydride beside each metal atom, relaxed, undid that and relaxed again, and kept any form that was over 0.04 eV lower with no O–O or metal–metal bond. A wider search can still find lower ones. A sputtered or ALD film isn't made so, and its structure may differ.", "known_errors": "Such a form is almost never the stable one, and many sites have none. Of about 2,100, 99% lay over the mean of the two neighbouring charges in HSE06, and a neutral H atom by 1.7 to 3.2 eV. In eight small radicals in r²SCAN, each element's largest principal values were on average within 3% of those of PySCF with all electrons. In another, whose spin lies in a p orbital of O, r²SCAN's isotropic part there was 50% too large, and HSE06's 4%. At a Zn with spin in its d shell, the core's term that is left out can exceed the isotropic coupling. In six defects' cells in r²SCAN, four k-points moved the largest isotropic coupling by at most 3%, though in three the gap closed, so a larger cell, which wasn't tried, might not hold the electron so. LAK's and HSE06's values are at r²SCAN's structure, and would differ at their own. No second code has repeated a film.", "lab_check": "Against the largest principal values at ten nuclei, of interstitial Zn in ZnSe, H in CaF₂, muonium in MgO and the radicals ZnH, GaO and InO, HSE06's median miss was 5%, with eight within 30%, which passes our bars of 15% and three quarters. r²SCAN's was 5%, and LAK's 6%. But the only Ga and In among them, in GaO and InO, were 46 and 68% too small in HSE06, 30 and 44% in r²SCAN, and 10 and 12% in LAK. We found no measured coupling of a vacancy, or in a film.", "series": "Hyperfine couplings: added H atoms in amorphous In–Zn oxide (In:Zn = 1:1)", "cell": {"name": "cell 4, site 109", "atoms_with_no_defect": "In36 Zn36 O90", "side_Å": 12.76, "film's_density_g/cm³": 6.32}, "charge": "0", "hydrogen_is": "H on metal", "about_this_form": ["This form is a minimum in r²SCAN, but not in HSE06. Relaxing it in HSE06 in our DFT code led to another structure, with a move of 2.1 Å and a formation energy about 2.9 eV lower, whose highest electron lies in the conduction band. All values here, HSE06's included, are at r²SCAN's structure."], "electrons": "one fewer than O²⁻, OH⁻, H⁻ and H₂ need, as with a neutral H atom or a hole on O", "spin's_spread": {"r²SCAN": 0.054, "LAK": 0.054, "HSE06": 0.045}, "atom_with_the_most_spin_in_its_sphere": {"r²SCAN": "H 162", "LAK": "H 162", "HSE06": "H 162"}, "nuclei,_which_are_any_H_and_the_atoms_with_the_most_spin_or_contact_density": [{"nucleus": "¹H of atom 162", "neighbours_(and_how_many_O_each_metal_has)": "Zn at 1.66 Å (4 O), In at 2.22 Å (5 O); nearest O at 2.16 and 2.45 Å", "spin_in_s,_p_and_d": {"r²SCAN": "0.172 0.001 0.000", "LAK": "0.170 0.001 0.000", "HSE06": "0.202 0.001 0.000"}, "isotropic_coupling_MHz": {"HSE06": 774}, "principal_values_MHz": {"HSE06": [771, 774, 776]}}, {"nucleus": "¹⁷O of atom 105", "neighbours_(and_how_many_O_each_metal_has)": "Zn at 1.98 Å (4 O), In at 2.10 Å (6 O), In at 2.13 Å (6 O), In at 2.51 Å (6 O); H at 2.16 Å", "from_the_defect_Å": 2.16, "in_the_perfect_film": "Zn at 1.97 Å (4 O), Zn at 2.05 Å (5 O), In at 2.09 Å (6 O), In at 2.15 Å (6 O)", "moved_from_there_Å": 0.52, "spin_in_s,_p_and_d": {"r²SCAN": "0.004 0.125 0.000", "LAK": "0.004 0.137 0.000", "HSE06": "0.004 0.130 0.000"}, "isotropic_coupling_MHz": {"HSE06": -26.9}, "principal_values_MHz": {"HSE06": [-2.1, -2.2, -76.4]}}, {"nucleus": "¹⁷O of atom 87", "neighbours_(and_how_many_O_each_metal_has)": "Zn at 1.93 Å (4 O), Zn at 1.97 Å (4 O), In at 2.09 Å (5 O)", "from_the_defect_Å": 2.53, "in_the_perfect_film": "Zn at 1.95 Å (4 O), Zn at 1.97 Å (5 O), In at 2.05 Å (5 O), Zn at 2.48 Å (5 O)", "moved_from_there_Å": 0.18, "spin_in_s,_p_and_d": {"r²SCAN": "0.002 0.101 0.000", "LAK": "0.003 0.103 0.000", "HSE06": "0.003 0.100 0.000"}, "isotropic_coupling_MHz": {"HSE06": -14.2}, "principal_values_MHz": {"HSE06": [4.8, 5.2, -52.6]}}, {"nucleus": "⁶⁷Zn of atom 62", "neighbours": "O at 1.94, 1.97, 2.00 and 2.45 Å; H at 1.66 Å; nearest metal Zn at 2.68 Å", "from_the_defect_Å": 1.66, "in_the_perfect_film": "O at 1.97, 2.00, 2.05, 2.17 and 2.26 Å; nearest metal Zn at 2.47 Å", "moved_from_there_Å": 0.91, "spin_in_s,_p_and_d": {"r²SCAN": "-0.006 0.007 0.084", "LAK": "-0.007 0.005 0.089", "HSE06": "-0.005 0.011 0.074"}, "isotropic_coupling_MHz": {"HSE06": -28.7}, "principal_values_MHz": {"HSE06": [-9.9, -29.8, -46.2]}}, {"nucleus": "¹¹⁵In of atom 18", "neighbours": "O at 2.10, 2.16, 2.17, 2.20, 2.25 and 2.39 Å; nearest metal In at 3.01 Å", "from_the_defect_Å": 2.65, "in_the_perfect_film": "O at 2.09, 2.14, 2.16, 2.23, 2.26 and 2.33 Å; nearest metal In at 2.99 Å", "moved_from_there_Å": 0.09, "spin_in_s,_p_and_d": {"r²SCAN": "-0.003 -0.003 0.000", "LAK": "-0.003 -0.004 0.000", "HSE06": "-0.003 -0.003 0.000"}, "isotropic_coupling_MHz": {"HSE06": -82.5}, "principal_values_MHz": {"HSE06": [-80.1, -81.7, -85.7]}}, {"nucleus": "¹¹⁵In of atom 2", "neighbours": "O at 2.08, 2.12, 2.15, 2.20 and 2.23 Å; H at 2.22 Å; nearest metal Zn at 2.93 Å", "from_the_defect_Å": 2.22, "in_the_perfect_film": "O at 2.07, 2.11, 2.15, 2.16 and 2.25 Å; nearest metal Zn at 2.90 Å", "moved_from_there_Å": 0.05, "spin_in_s,_p_and_d": {"r²SCAN": "-0.006 -0.001 0.009", "LAK": "-0.005 -0.002 0.008", "HSE06": "-0.007 -0.002 0.009"}, "isotropic_coupling_MHz": {"HSE06": -188}, "principal_values_MHz": {"HSE06": [-173, -195, -196]}}, {"nucleus": "¹¹⁵In of atom 13", "neighbours": "O at 2.06, 2.09, 2.09, 2.15 and 2.20 Å; nearest metal Zn at 3.01 Å", "from_the_defect_Å": 4.21, "in_the_perfect_film": "O at 2.05, 2.06, 2.09, 2.14 and 2.23 Å; nearest metal Zn at 2.94 Å", "moved_from_there_Å": 0.08, "spin_in_s,_p_and_d": {"r²SCAN": "-0.001 0.000 0.002", "LAK": "-0.002 0.000 0.002", "HSE06": "-0.001 0.000 0.001"}, "isotropic_coupling_MHz": {"HSE06": -31.7}, "principal_values_MHz": {"HSE06": [-27.1, -33.3, -34.7]}}], "ESR_pattern's_standard_deviation_mT": {"whole": {"r²SCAN": 22.5, "LAK": 21.7, "HSE06": 25.9}, "without_the_nucleus_that_adds_most": {"r²SCAN": 15.6, "LAK": 16.0, "HSE06": 17.2}}, "run_times": ["r²SCAN single point with spin, and hyperfine couplings, in VASP (163 atoms): 2,921 s on 16 vCPUs (Intel Xeon).", "LAK single point with spin, and hyperfine couplings, in VASP (163 atoms): 2,341 s on 16 vCPUs (AMD EPYC).", "HSE06 single point with spin, and hyperfine couplings, in VASP (163 atoms): 3,497 s on 32 vCPUs (Intel Xeon)."]}